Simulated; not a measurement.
{"formula": "K2Zn2SbAs", "space_group": "P-6m2", "property": "effective masses", "method": {"name": "r²SCAN+rVV10 without spin–orbit coupling or phonons, as the bare bands' conductivity masses, averaged over each edge's carriers at 300 K", "program": "The DFT code and BoltzTraP2 26.3.1", "known_error": "Our tests don't cover masses that fail their checks, or that are from a gap under 0.1 eV."}, "notes": ["Carrier masses, by BoltzTraP2 on the DFT code's bands in r²SCAN+rVV10 without spin–orbit coupling, whose gap is 0.06 eV. They are averaged over the carriers in all of a band edge's valleys at 300 K, with one relaxation time. The figures in these notes are only a guide, and aren't given as values.", "Values are capped at 50 mₑ. A heavier mass is only rough, and the interpolation's noise can make it far too light."], "caution": "Some of these results are doubtful; see the notes after them.", "values": {"electron_mass_mₑ": null, "hole_mass_mₑ": null}, "structure": {"cell": {"a": 4.369, "c": 10.223}, "sites": [["K", "2g", 0, 0, 0.2417], ["Zn", "1c", "1/3", "2/3", 0], ["Zn", "1f", "2/3", "1/3", 0.5], ["Sb", "1d", "1/3", "2/3", 0.5], ["As", "1e", "2/3", "1/3", 0]], "relaxed_in": "r²SCAN+rVV10", "starting_structure": "a calculated one from the Open Quantum Materials Database"}, "ground_state": {"method": "r²SCAN+rVV10", "program": "dft", "energy_above_hull_meV_per_atom": 28, "magnetic_order": "none"}, "notes_on_the_results": {"notes": ["Electrons, whose edge lies at Γ: 0.051 mₑ in the ab plane and 0.87 along c, with a harmonic mean of 0.075. Their density-of-states mass, with all bands and valleys, is 0.12 mₑ. At the edge's own wavevector, the next band lies 1.52 eV higher. Among the states within 0.1 eV of the edge, that vertical distance falls to about 1.48 eV.", "Holes, whose edge lies at Γ: 0.24 mₑ in the ab plane and 110 along c, with a harmonic mean of 0.37. Their density-of-states mass, with all bands and valleys, is 1.35 mₑ. Two bands meet at the edge, to within 5 meV.", "With a gap under 0.1 eV the masses are unsure, since a slight error in the levels could close it, or change a light mass greatly.", "The remaining notes are on the crystal's structure and ground state.", "In r²SCAN+rVV10, a gap as narrow as this crystal's is often half the real one, or less."]}, "run_times": {"this_property": ["r²SCAN+rVV10 single point with band energies, 4 runs (6 atoms, 324 k-points): from 14 s (bands at 88 k-points) to 27 s (bands at 126 k-points) on 4 vCPUs (Intel Xeon), summing to 83 s.", "r²SCAN+rVV10 single point with band energies, 2 runs (6 atoms, 324 k-points, bands at 320 k-points): 12 s each on 16 vCPUs (Intel Xeon).", "BoltzTraP2, band interpolation and Boltzmann transport (6 atoms, 3 bands, 280 irreducible k-points): 11 s on 4 vCPUs (AMD EPYC).", "Together these used 13 vCPU-minutes."]}}